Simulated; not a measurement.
{"fragment": "H", "formula": "H", "covered_by": "CH3*, 8 in the cell, or 7.9 a nm²", "face": "RhAl(110)", "about": "Part of a network of reactions for the thermal atomic layer deposition of RhAl on itself. The slab was cut from the crystal at rev-vdW-DF2's lattice (a = 2.990 Å), and is 6.4 Å thick, with its lowest 50% of atoms held and Al and Rh outermost. In rev-vdW-DF2 it had the lowest surface energy of 8 endings of 5 low-index faces that aren't polar, each in its smallest cell, at chemical potentials midway between those of the film's equilibria with its two neighbouring solids. In rev-vdW-DF2's tests of this slab with Cl, CO and an adatom, a finer k-mesh than the energies' moved an energy of adsorption by up to 0.04 eV (2.3%), a wider cell (where the site was the same) by 0.009 eV (0.5%), and more held layers by 0.06 eV (3.7%), where the percentages are of those energies' mean size.", "method": "Plane-wave PAW DFT in our DFT code. rev-vdW-DF2 made the structures and vibrations, from starts that learned potentials proposed, and r²SCAN+rVV10, optB88-vdW and RPBE are single points on those structures. optB88-vdW is close kin to rev-vdW-DF2, so their agreement shows little. RPBE has no dispersion, so it binds large fragments too weakly, to the slab and to each other. A star marks what is adsorbed. Energies are electronic, with no zero-point energy unless they say so. PET-MAD ran with D3 dispersion. The slab is Al32Rh32, with its lowest 32 atoms held, in a cell of 1.01 nm² by 22.5 Å, with a dipole correction. Its k-mesh is 2×2 shifted for structures and 3×3 for energies, which are extrapolated from a Gaussian smearing of 0.2 eV. Each energy had a search for lower electronic states. rev-vdW-DF2's also tested for a magnet, and the other methods have spin only where it found one. In a bond or a structure the slab's atoms are marked (s) and the layer's (l), and z is from the slab's highest atom under the layer alone. Atoms count as bonded within 1.22 times the sum of their covalent radii plus 0.1 Å, and hollows of different stacking aren't told apart. Wavenumbers are with the slab held still, so by the reduced mass the stretch of a bond to one of its atoms is too low, by up to about half where that atom is much the lighter. The layer is held still too, so the stretch of a heavy atom's bond to one of its light atoms can be several times too low. The layer's copies are spectators, and whatever the equation names is added to them. Every structure has that same count, which stay whole on the slab but are arranged anew, and its energy is taken against the layer alone, as its own search arranged it, which needn't be the lowest way. What is added can squeeze the spectators into the rest of a small cell, which can cost more than on a wide face at this coverage. Only a metal atom that is added, bare or in a complex, may bond to spectators, and not if one of its ligands is their like. Any other bond to one counts as another species, and so as another step. Whether such a layer would form, or last at a process's temperature, isn't tested here.", "the_layer_alone_in_rev-vdW-DF2": {"copies_by_their_bonds": {"C to 1 Rh": 8}}, "known_errors": ["Against 9 binding energies of H, O and small molecules on Ru, Rh and Ir, derived from measurements, the mean absolute error was 0.33 eV (29% of the mean size) in rev-vdW-DF2, 0.49 (43%) in r²SCAN+rVV10, 0.33 (29%) in optB88-vdW and 0.29 (25%) in RPBE. In rev-vdW-DF2, all of them were too strong. RPBE's error is mostly that of NH₃ and two alkanes, which it binds too weakly or not at all. In rev-vdW-DF2, 7 differences between them of over 0.2 eV (0.61 on average) were 25% off, and 100% had the right sign. So rev-vdW-DF2 missed our pass mark (0.2 eV and 25%, with differences under 50% off and 85% right in sign). Trends between faces are barely tested. No measured case had a halogen, a precursor or a large ligand, or was on Mo or a compound.", "That check is of clean faces. Among spectators only two values were checked, water's binding among O on Ru and CO's barrier to burning among O on Rh (with 0.44 of a layer, against the measured 0.5), and the mean absolute error was 0.18 eV (20% of the mean size) in rev-vdW-DF2, 0.33 (37%) in r²SCAN+rVV10, 0.18 (21%) in optB88-vdW and 0.27 (30%) in RPBE. These are too few for a pass.", "A lower arrangement may exist. A fragment that is no step's reactant has seldom had such a start.", "Of 161 random states and tops on covered faces, a search twice as long from another seed found one lower by over 0.1 eV for 29 (18%), by 1.12 eV at most, and only a higher one for 25. It found one for 1 of the 2 that had none.", "In 14 random cases with no spin in the narrower cells, VASP's r²SCAN+rVV10 gave the saddles' heights over their two ends within 0.008 eV of this program's on average (1.0% of their mean size), and 0.04 eV at worst."], "search": "The learned potential PET-MAD relaxed 72 starts, and then 32 changes to the lowest. Some were set aside, as a spectator rose out of contact with the slab (14 starts); a spectator broke up (4 starts). Another learned potential relaxed the lowest again. DFT relaxed 5 of the proposed structures.", "reaction": "0.5 H2(g) → H*", "its_energy_eV": {"covered": {"rev-vdW-DF2": -0.18, "r²SCAN+rVV10": -0.4, "optB88-vdW": -0.09, "RPBE": -0.01, "range": "0.39 eV, 229% of their mean size (0.31 eV without RPBE)", "signs": "too near zero to tell"}, "clean": {"rev-vdW-DF2": -0.49, "r²SCAN+rVV10": -0.6, "optB88-vdW": -0.43, "RPBE": -0.37}}, "rise_from_the_clean_face_eV": {"rev-vdW-DF2": 0.31, "r²SCAN+rVV10": 0.2, "optB88-vdW": 0.34, "RPBE": 0.36, "range": "0.16 eV, 53% of their mean size (0.14 eV without RPBE)", "signs": "agree"}, "in_rev-vdW-DF2": {"bonded": "H to 1 Al and 2 Rh", "bonded_on_the_clean_face": "H to 1 Al and 2 Rh", "bonds_to_the_slab_Å": {"H1–Rh(s)": [1.77, 1.8], "H1–Al(s)": [1.86]}, "bader_charge_e": -0.36, "work_function_eV": {"the_layer_alone": 4.65, "with_it": 4.5}, "wavenumbers_cm-1": "859 1070 1226", "to_the_nearest_spectators_Å": ["H1–C(l) 2.36", "H1–C(l) 2.53", "H1–H(l) 2.61"], "structure_Å": "H1 0.00 0.00 0.81; Al(s) 1.38 -0.91 -0.04; Rh(s) 0.47 1.59 0.10; Rh(s) -1.34 -0.83 0.01; C(l) 0.46 1.80 2.26; C(l) -2.18 -0.42 2.01; H(l) 1.39 -1.66 2.26"}, "run_times": ["a search for a fragment's layers with the learned potential PET-MAD (120 atoms): 3,419 s on 16 vCPUs (AMD EPYC).", "anneals by molecular dynamics, and relaxations with a learned potential, and not DFT (96 atoms): 130 s on one shared H100.", "relaxations with a learned potential, and not DFT, 2 runs (96 to 97 atoms): 1 to 2 s each on one shared H100.", "rev-vdW-DF2 relaxation of a slab in our DFT code, 9 runs (96 to 97 atoms): 67 to 296 s each on 16 vCPUs (AMD EPYC, Intel Xeon).", "rev-vdW-DF2 single point on a slab in our DFT code, with a search for lower electronic states, 4 runs (96 to 97 atoms): 25 to 256 s each on 16 vCPUs (AMD EPYC, Intel Xeon).", "a search for a fragment's poses with the learned potential PET-MAD (65 atoms): 48 s on 16 vCPUs (Intel Xeon).", "a search for a fragment's poses among spectators with the learned potential PET-MAD (97 atoms): 301 s on 16 vCPUs (AMD EPYC).", "r²SCAN+rVV10 single point on a slab in our DFT code, with a search for lower electronic states, 2 runs (96 to 97 atoms): 128 to 139 s each on 16 vCPUs (AMD EPYC, Intel Xeon).", "optB88-vdW single point on a slab in our DFT code, with a search for lower electronic states, 2 runs (96 to 97 atoms): 58 to 82 s each on 16 vCPUs (AMD EPYC, Intel Xeon).", "RPBE single point on a slab in our DFT code, with a search for lower electronic states, 2 runs (96 to 97 atoms): 33 to 35 s each on 16 vCPUs (AMD EPYC).", "rev-vdW-DF2 force constants of an adsorbate by finite differences in our DFT code (97 atoms): 109 s on 16 vCPUs (Intel Xeon)."]}